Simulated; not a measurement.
{"formula": "Zr2Co", "space_group": "I4/mcm", "property": "surface energy and work function", "of": {"face": "(1 1 0)", "terminations": ["2 Zr, with Zr at 1.56 Å beneath it as cut", "Zr, with 2 Co at 0.67 Å beneath it as cut"]}, "method": {"name": "r²SCAN on a slab", "program": "dft", "known_error": "In our r²SCAN tests on four faces of Fe and Ni, work functions were 0.25 to 1.0 eV too low, and Fe's mean surface energy matched measurement; other magnets' are untested."}, "notes": ["The slab was started in the crystal's magnetic order, and no other was tried at the face.", "The surface stress is rough: in our test on one face of a metal, it went from 0.8 to 1.9 N/m with the mesh and the thickness.", "The moments are sizes, for each element's outermost atoms, however deep those lie. Each is within a sphere whose radius is about 0.4 of its atom's shortest bond, so a change in that bond at the face changes the value by that alone.", "The cut breaks 35.9 Zr–Zr (3.12 to 3.57 Å) and 16.0 Zr–Co (2.71 Å) bonds per nm², for the two new faces together.", "The slab's two sides differ, so its energy and stress are their means, and any pair of numbers is in the order of the terminations.", "The slab is bare and stoichiometric. A learned potential (PET-OMat) chose its cut and starting positions, from which r²SCAN relaxed it, with its middle held. A reconstruction may have been missed, and no other thickness was tried.", "The remaining notes are on the crystal's structure and ground state.", "r²SCAN puts the magnetic metals Cr, Fe and Co too low in energy beside many of their compounds, so one that has been made can seem unstable, most of all where that element is among its competing phases.", "r²SCAN can give a metal moments that are too large, or that the real one lacks, and can choose the wrong order."], "caution": "The crystal's structure or ground state is in some doubt; see the notes after the results.", "values": {"mean_surface_energy_J_per_m2": 1.94, "work_function_eV": [3.48, 3.33], "mean_tensile_surface_stress_averaged_over_directions_N_per_m": 1.5, "outer_atoms_move_out_from_slab_middle_A": [{"Zr": -0.29}, {"Zr": -0.02}], "moment_within_spheres_of_topmost_atoms_μB": [{"Co": 0.23}, {"Co": 1.03}], "their_moment_within_spheres_in_the_crystal_μB": [{"Co": 0.87}, {"Co": 0.87}]}, "structure": {"cell": {"a": 6.317, "c": 5.598}, "sites": [["Zr", "8h", 0.1752, 0.6752, 0], ["Co", "4a", 0, 0, 0.25]], "relaxed_in": "r²SCAN", "starting_structure": "a measured one from the Crystallography Open Database", "slab": {"atoms": 24, "thickness_A": 17.8, "surface_cell": {"a": 5.28, "b": 5.28, "gamma": 116.0}}}, "ground_state": {"method": "r²SCAN", "program": "dft", "energy_above_hull_meV_per_atom": 46, "magnetic_order": "antiferromagnetic"}, "notes_on_the_results": {"notes": ["Another cut of this face gives 1.9 J/m².", "The remaining notes are on the crystal's structure and ground state.", "Learned potentials relaxed some other structures of this formula and put them higher, and DFT didn't calculate them, so one may still be lower.", "In its magnetic order, a distortion strains the crystal by up to 0.3%, which is averaged out in the structure that is given."]}, "run_times": {"this_property": ["The learned potential PET-OMat, first guess at the structure, which DFT may not use (12 atoms): 8 s on 4 vCPUs (AMD EPYC).", "The learned potential PET-OMat, screening and relaxations of candidate slabs, 3 runs (at most 96 atoms): from 49 s (1 face) to 2.7 min (13 faces) on 16 vCPUs (AMD EPYC), summing to 4.4 min.", "r²SCAN relaxation in a fixed cell, 4 runs (spin-polarised, cell with vacuum): from 3.7 min (24 atoms, 49 k-points, 5 steps) to 13 min (60 atoms, 16 k-points, 8 steps) on 16 vCPUs (Intel Xeon), summing to 28 min.", "r²SCAN single point, 8 runs (spin-polarised): from 82 s (12 atoms, 968 k-points) to 13 min (48 atoms, 66 k-points, cell with vacuum) on 16 vCPUs, summing to 51 min.", "Together these used 22 vCPU-hours.", "These runs were for 4 cuts of its faces together."]}}